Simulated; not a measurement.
{"series": "On fluorinated anatase TiO₂(101), with 10.3 F per nm², one Ti atom takes one HCOO after another", "what_changes": "their number", "about": "These values are gathered from the members' own records, and the series may have further members that aren't given here. A pair of members is compared in the methods that have both. The methods disagree on it if two put it in opposite orders, each by more than any stated margin, and it's otherwise too close to tell if one is within that margin. Signs are counted likewise. A percentage is null where the mean size is within the margin. Agreement between methods doesn't show that they're right.", "quantities": [{"quantity": "the energy to take up the last ligand from its acid, in eV", "methods_and_checks": ["A model of a step in thermal atomic layer etching. Materials and reagents are varied systematically, so this pair needn't be a known or workable etch. Each value is the energy of its equation's right side less the left, so a large positive one is a very unfavourable step. What isn't in square brackets is a gas. Each gas is the one written molecule, though some would condense or form dimers, as those of Al and Ga do strongly. Plane-wave PAW DFT, with no zero-point terms. Learned potentials proposed the structures, r²SCAN+rVV10 converged them, and any other method is a single point on those. RPBE has no dispersion term, so can put a state that dispersion binds, as it does a large adsorbed molecule, far too high. This sort missed our check against the temperatures at which chlorosilanes and TiCl₄ begin to etch fluoride powders, which tests only an order. Over 17 cases, the energy of an atom's whole removal from one flat face in r²SCAN+rVV10 put 28 of 38 like pairs (74%) in the measured order, where the mark was 75% and chance gives 50%. Those cases rest on seven slabs, and no other ligand or sort of surface was tested. With two or more ligands on the atom, one search alone can miss a far lower form. "], "members": [{"member": "1", "note": "[surface] + HCOOH → [Ti with 1 HCOO] + HF.", "r²SCAN+rVV10": 0.45, "HSE06-D3(BJ)": 0.4, "rev-vdW-DF2": 0.47, "RPBE": 0.88, "ωB97M-V": 0.41}, {"member": "2", "note": "[Ti with 1 HCOO] + HCOOH → [Ti with 2 HCOO] + HF.", "r²SCAN+rVV10": 0.27, "HSE06-D3(BJ)": 0.46, "rev-vdW-DF2": 0.31, "RPBE": 0.71, "ωB97M-V": 0.35}, {"member": "3", "note": "[Ti with 2 HCOO] + HCOOH → [Ti with 3 HCOO] + HF. With 3 HCOO, 1 of the surface's own O has changed site. That state's energy includes this, on which the methods can differ much. With 3 HCOO, the Ti atom has moved 2.8 Å from its site, and is already partly removed.", "r²SCAN+rVV10": 0.29, "HSE06-D3(BJ)": 0.1, "rev-vdW-DF2": 0.2, "RPBE": 0.02, "ωB97M-V": 0.17}, {"member": "4", "note": "[Ti with 3 HCOO] + HCOOH → [Ti with 4 HCOO] + HF. With 3 HCOO, 1 of the surface's own O has changed site. That state's energy includes this, on which the methods can differ much. With 3 HCOO, the Ti atom has moved 2.8 Å from its site, and is already partly removed. With 4 HCOO, 1 of the surface's own O has changed site. That state's energy includes this, on which the methods can differ much. With 4 HCOO, the Ti atom has moved 2.9 Å from its site, and is already partly removed.", "r²SCAN+rVV10": 0.27, "HSE06-D3(BJ)": 0.31, "rev-vdW-DF2": 0.35, "RPBE": 0.66, "ωB97M-V": 0.27}], "agreement": {"margin": 0.03, "all methods but RPBE": {"on_each_member's_sign": {"agree": 4, "disagree": 0}, "on_each_pair's_order": {"agree": 2, "disagree": 2, "too_close_to_tell": 2}}, "all methods": {"on_each_member's_sign": {"agree": 3, "disagree": 0, "too_close_to_tell": 1}, "on_each_pair's_order": {"agree": 2, "disagree": 2, "too_close_to_tell": 2}}, "HSE06-D3(BJ) against r²SCAN+rVV10": {"on_each_member's_sign": {"agree": 4, "disagree": 0}, "on_each_pair's_order": {"agree": 2, "disagree": 1, "too_close_to_tell": 3}, "mean_difference": -0.0025, "mean_absolute_difference_as_percent_of_the_mean_size": 36.7, "mean_absolute_difference_in_changes_between_members_as_percent_of_their_mean_size": 219.6}, "rev-vdW-DF2 against r²SCAN+rVV10": {"on_each_member's_sign": {"agree": 4, "disagree": 0}, "on_each_pair's_order": {"agree": 3, "disagree": 0, "too_close_to_tell": 3}, "mean_difference": 0.0125, "mean_absolute_difference_as_percent_of_the_mean_size": 18.0, "mean_absolute_difference_in_changes_between_members_as_percent_of_their_mean_size": 94.6}, "ωB97M-V against r²SCAN+rVV10": {"on_each_member's_sign": {"agree": 4, "disagree": 0}, "on_each_pair's_order": {"agree": 3, "disagree": 0, "too_close_to_tell": 3}, "mean_difference": -0.02, "mean_absolute_difference_as_percent_of_the_mean_size": 18.7, "mean_absolute_difference_in_changes_between_members_as_percent_of_their_mean_size": 114.3}, "RPBE against r²SCAN+rVV10": {"on_each_member's_sign": {"agree": 3, "disagree": 0, "too_close_to_tell": 1}, "on_each_pair's_order": {"agree": 3, "disagree": 0, "too_close_to_tell": 3}, "mean_difference": 0.247, "mean_absolute_difference_as_percent_of_the_mean_size": 119.5, "mean_absolute_difference_in_changes_between_members_as_percent_of_their_mean_size": 387.5}}}, {"quantity": "the energy for the atom to leave with its ligands, in eV", "methods_and_checks": ["A model of a step in thermal atomic layer etching. Materials and reagents are varied systematically, so this pair needn't be a known or workable etch. Each value is the energy of its equation's right side less the left, so a large positive one is a very unfavourable step. What isn't in square brackets is a gas. Each gas is the one written molecule, though some would condense or form dimers, as those of Al and Ga do strongly. Plane-wave PAW DFT, with no zero-point terms. Learned potentials proposed the structures, r²SCAN+rVV10 converged them, and any other method is a single point on those. RPBE has no dispersion term, so can put a state that dispersion binds, as it does a large adsorbed molecule, far too high. This sort missed our check against the temperatures at which chlorosilanes and TiCl₄ begin to etch fluoride powders, which tests only an order. Over 17 cases, the energy of an atom's whole removal from one flat face in r²SCAN+rVV10 put 28 of 38 like pairs (74%) in the measured order, where the mark was 75% and chance gives 50%. Those cases rest on seven slabs, and no other ligand or sort of surface was tested. With two or more ligands on the atom, one search alone can miss a far lower form. "], "members": [{"member": "1", "note": "[Ti with 1 HCOO] → [vacancy] + TiF₃(HCOO). Around the vacancy, 1 of the surface's own O has changed site. That state's energy includes this, on which the methods can differ much.", "r²SCAN+rVV10": 3.46, "HSE06-D3(BJ)": 3.59, "rev-vdW-DF2": 2.79, "RPBE": 0.86, "ωB97M-V": 3.51}, {"member": "2", "note": "[Ti with 2 HCOO] → [vacancy] + TiF₂(HCOO)₂. Around the vacancy, 1 of the surface's own O has changed site. That state's energy includes this, on which the methods can differ much.", "r²SCAN+rVV10": 3.46, "HSE06-D3(BJ)": 3.45, "rev-vdW-DF2": 2.82, "RPBE": 0.71, "ωB97M-V": 3.43}, {"member": "3", "note": "[Ti with 3 HCOO] → [vacancy] + TiF(HCOO)₃. With 3 HCOO, 1 of the surface's own O has changed site. That state's energy includes this, on which the methods can differ much. With 3 HCOO, the Ti atom has moved 2.8 Å from its site, and is already partly removed. Around the vacancy, 1 of the surface's own O has changed site. That state's energy includes this, on which the methods can differ much.", "r²SCAN+rVV10": 3.51, "HSE06-D3(BJ)": 3.76, "rev-vdW-DF2": 3.02, "RPBE": 1.32, "ωB97M-V": 3.65}, {"member": "4", "note": "[Ti with 4 HCOO] → [vacancy] + Ti(HCOO)₄. With 4 HCOO, 1 of the surface's own O has changed site. That state's energy includes this, on which the methods can differ much. With 4 HCOO, the Ti atom has moved 2.9 Å from its site, and is already partly removed. Around the vacancy, 1 of the surface's own O has changed site. That state's energy includes this, on which the methods can differ much.", "r²SCAN+rVV10": 3.72, "HSE06-D3(BJ)": 4.01, "rev-vdW-DF2": 3.21, "RPBE": 1.45, "ωB97M-V": 3.92}], "agreement": {"margin": 0.03, "all methods but RPBE": {"on_each_member's_sign": {"agree": 4, "disagree": 0}, "on_each_pair's_order": {"agree": 5, "disagree": 0, "too_close_to_tell": 1}}, "all methods": {"on_each_member's_sign": {"agree": 4, "disagree": 0}, "on_each_pair's_order": {"agree": 5, "disagree": 0, "too_close_to_tell": 1}}, "HSE06-D3(BJ) against r²SCAN+rVV10": {"on_each_member's_sign": {"agree": 4, "disagree": 0}, "on_each_pair's_order": {"agree": 5, "disagree": 0, "too_close_to_tell": 1}, "mean_difference": 0.165, "mean_absolute_difference_as_percent_of_the_mean_size": 4.8, "mean_absolute_difference_in_changes_between_members_as_percent_of_their_mean_size": 122.9}, "rev-vdW-DF2 against r²SCAN+rVV10": {"on_each_member's_sign": {"agree": 4, "disagree": 0}, "on_each_pair's_order": {"agree": 5, "disagree": 0, "too_close_to_tell": 1}, "mean_difference": -0.578, "mean_absolute_difference_as_percent_of_the_mean_size": 16.3, "mean_absolute_difference_in_changes_between_members_as_percent_of_their_mean_size": 80.7}, "ωB97M-V against r²SCAN+rVV10": {"on_each_member's_sign": {"agree": 4, "disagree": 0}, "on_each_pair's_order": {"agree": 5, "disagree": 0, "too_close_to_tell": 1}, "mean_difference": 0.09, "mean_absolute_difference_as_percent_of_the_mean_size": 3.0, "mean_absolute_difference_in_changes_between_members_as_percent_of_their_mean_size": 94.0}, "RPBE against r²SCAN+rVV10": {"on_each_member's_sign": {"agree": 4, "disagree": 0}, "on_each_pair's_order": {"agree": 5, "disagree": 0, "too_close_to_tell": 1}, "mean_difference": -2.45, "mean_absolute_difference_as_percent_of_the_mean_size": 69.3, "mean_absolute_difference_in_changes_between_members_as_percent_of_their_mean_size": 242.2}}}, {"quantity": "the energy of the whole removal from this site, in eV", "methods_and_checks": ["A model of a step in thermal atomic layer etching. Materials and reagents are varied systematically, so this pair needn't be a known or workable etch. Each value is the energy of its equation's right side less the left, so a large positive one is a very unfavourable step. What isn't in square brackets is a gas. Each gas is the one written molecule, though some would condense or form dimers, as those of Al and Ga do strongly. Plane-wave PAW DFT, with no zero-point terms. Learned potentials proposed the structures, r²SCAN+rVV10 converged them, and any other method is a single point on those. RPBE has no dispersion term, so can put a state that dispersion binds, as it does a large adsorbed molecule, far too high. This sort missed our check against the temperatures at which chlorosilanes and TiCl₄ begin to etch fluoride powders, which tests only an order. Over 17 cases, the energy of an atom's whole removal from one flat face in r²SCAN+rVV10 put 28 of 38 like pairs (74%) in the measured order, where the mark was 75% and chance gives 50%. Those cases rest on seven slabs, and no other ligand or sort of surface was tested. With two or more ligands on the atom, one search alone can miss a far lower form. "], "members": [{"member": "1", "note": "[surface] + HCOOH → [vacancy] + TiF₃(HCOO) + HF. Around the vacancy, 1 of the surface's own O has changed site. That state's energy includes this, on which the methods can differ much.", "r²SCAN+rVV10": 3.91, "HSE06-D3(BJ)": 3.98, "rev-vdW-DF2": 3.26, "RPBE": 1.74, "ωB97M-V": 3.92}, {"member": "2", "note": "[surface] + 2 HCOOH → [vacancy] + TiF₂(HCOO)₂ + 2 HF. Around the vacancy, 1 of the surface's own O has changed site. That state's energy includes this, on which the methods can differ much.", "r²SCAN+rVV10": 4.18, "HSE06-D3(BJ)": 4.31, "rev-vdW-DF2": 3.6, "RPBE": 2.3, "ωB97M-V": 4.19}, {"member": "3", "note": "[surface] + 3 HCOOH → [vacancy] + TiF(HCOO)₃ + 3 HF. Around the vacancy, 1 of the surface's own O has changed site. That state's energy includes this, on which the methods can differ much.", "r²SCAN+rVV10": 4.52, "HSE06-D3(BJ)": 4.72, "rev-vdW-DF2": 4.0, "RPBE": 2.93, "ωB97M-V": 4.59}, {"member": "4", "note": "[surface] + 4 HCOOH → [vacancy] + Ti(HCOO)₄ + 4 HF. Around the vacancy, 1 of the surface's own O has changed site. That state's energy includes this, on which the methods can differ much.", "r²SCAN+rVV10": 5.01, "HSE06-D3(BJ)": 5.29, "rev-vdW-DF2": 4.53, "RPBE": 3.72, "ωB97M-V": 5.12}], "agreement": {"margin": 0.03, "all methods but RPBE": {"on_each_member's_sign": {"agree": 4, "disagree": 0}, "on_each_pair's_order": {"agree": 6, "disagree": 0}}, "all methods": {"on_each_member's_sign": {"agree": 4, "disagree": 0}, "on_each_pair's_order": {"agree": 6, "disagree": 0}}, "HSE06-D3(BJ) against r²SCAN+rVV10": {"on_each_member's_sign": {"agree": 4, "disagree": 0}, "on_each_pair's_order": {"agree": 6, "disagree": 0}, "mean_difference": 0.17, "mean_absolute_difference_as_percent_of_the_mean_size": 3.9, "mean_absolute_difference_in_changes_between_members_as_percent_of_their_mean_size": 19.2}, "rev-vdW-DF2 against r²SCAN+rVV10": {"on_each_member's_sign": {"agree": 4, "disagree": 0}, "on_each_pair's_order": {"agree": 6, "disagree": 0}, "mean_difference": -0.557, "mean_absolute_difference_as_percent_of_the_mean_size": 12.7, "mean_absolute_difference_in_changes_between_members_as_percent_of_their_mean_size": 15.7}, "ωB97M-V against r²SCAN+rVV10": {"on_each_member's_sign": {"agree": 4, "disagree": 0}, "on_each_pair's_order": {"agree": 6, "disagree": 0}, "mean_difference": 0.05, "mean_absolute_difference_as_percent_of_the_mean_size": 1.1, "mean_absolute_difference_in_changes_between_members_as_percent_of_their_mean_size": 9.9}, "RPBE against r²SCAN+rVV10": {"on_each_member's_sign": {"agree": 4, "disagree": 0}, "on_each_pair's_order": {"agree": 6, "disagree": 0}, "mean_difference": -1.73, "mean_absolute_difference_as_percent_of_the_mean_size": 39.3, "mean_absolute_difference_in_changes_between_members_as_percent_of_their_mean_size": 80.5}}}]}